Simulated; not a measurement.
{"formula": "MgNi6Al5", "space_group": "Immm", "property": "optical response and colour of a metal", "method": {"name": "r²SCAN", "program": "dft", "known_error": "In our tests on 21 metals, its reflectance near 633 nm missed the measured one by 4 percentage points in the median, but by 19 to 28 in copper, TiN and AuAl₂, and in an earlier test by 38 in VN."}, "notes": ["The spectrum is that of independent particles, without local fields or spin–orbit coupling. The free electrons' damping isn't calculated, but taken as 0.1 eV. The transitions between bands are smeared by 0.1 eV, and their lifetimes, which would smooth peaks and dips, are left out.", "A reflectance is a flat surface's at normal incidence, and the colour is that of its mirror reflection in daylight. They and ε are means over polarisations. The film is free-standing and has that mean ε, and the sunlight is AM1.5G. The sphere is far smaller than the wavelength, and a value for a range is a mean over photon energy. The dip is the lowest clear local minimum from 390 to 750 nm, and its place is only rough.", "The lowest plasmon is taken as the first energy at which ε₁ rises through zero with an ε₂ under 2, or under 5 if that zero is sharp. The strongest peak of energy loss can lie far higher. Over 8 eV ε₁ often grazes zero, so the plasmon can be many eV wide, and another zero could have counted. Its energy hasn't been tested against measurement."], "values": {"unscreened_plasma_energy_of_free_electrons_eV": 6.48, "least_unscreened_plasma_energy_over_polarisations_eV": 6.17, "polarisation_of_plasmon_and_onset": "none, as they are those of the mean ε", "lowest_plasmon_eV": 17.7, "interband_onset_eV": null, "reflectance_percent": {"450 nm": 47, "550 nm": 37, "633 nm": 38, "650 nm": 40}, "permittivity_at_633_nm": {"ε1": -0.1, "ε2": 7.6}, "dip_in_reflectance": {"wavelength_nm": 590, "reflectance_percent": 37}, "interband_ε2": {"0.5 eV": 22, "0.75 eV": 5.9, "1 eV": 4.0, "1.25 eV": 5.5, "1.5 eV": 5.4, "2 eV": 7.5, "3 eV": 11, "5 eV": 8.3}, "plasmonic_quality_−ε1/ε2_at_633_nm": 0.01, "colour_CIELAB": {"L*": 68, "a*": 5, "b*": -10, "C*": 11}, "sunlight_absorbed_by_an_opaque_piece_percent": 37, "daylight_through_a_10_nm_film_percent": 42, "width_of_hyperbolic_range_eV": 0.0, "absorption_of_a_small_sphere_in_water_um2_per_um3": {"400 to 700 nm": 21, "700 to 1350 nm": 8.9}, "mean_interband_ε2_from_800_to_2500_nm": 6.6}, "structure": {"cell": {"a": 4.077, "b": 5.773, "c": 12.242}, "sites": [["Mg", "2a", 0, 0, 0], ["Ni", "4h", 0, 0.2375, 0.5], ["Ni", "8l", 0, 0.2561, 0.1714], ["Al", "2d", 0.5, 0, 0.5], ["Al", "4i", 0, 0, 0.3329], ["Al", "4j", 0.5, 0, 0.1643]], "relaxed_in": "r²SCAN", "starting_structure": "a calculated one from the Alexandria database"}, "ground_state": {"method": "r²SCAN", "program": "dft", "energy_above_hull_meV_per_atom": 6, "magnetic_order": "none"}, "notes_on_the_results": {"notes": ["The free electrons' plasma energy is 6.48 eV (6.7 along a, 6.6 along b and 6.2 along c). The mean ε₁ first rises through zero at 1.97 eV, but with an ε₂ of 7.7 that is too damped to count as a plasmon. The lowest zero that is sharp, or has little loss, is the plasmon at 17.70 eV.", "Up to 8 eV, the mean ε₂ of the transitions between bands has local peaks of 15 at 2.8 eV and 15 at 4.4 eV. It is already over 1 at 0.3 eV, the lowest energy that is looked at, so no onset is given. A clear window, in which it stays under 1 just above the plasmon, is looked for only where the plasmon lies under 5 eV.", "Between 0.5 and 5 eV, a small sphere of it in water absorbs with its most prominent peak at 3.30 eV, where its cross-section for each volume is 42 μm² per μm³ and ε is −0.85 + 7.4i for the polarisation that absorbs most. By 5 eV that cross-section has risen further, to 61. The sphere's plasmon needs ε₁ near −3.5 and a small ε₂.", "From 5.43 eV to 5.60 eV, ε₁ is negative for one polarisation and positive for another, and that is the widest of several such stretches. But to count as hyperbolic it has to be larger in size than ε₂ in both, and no such range is 0.05 eV wide. Within that stretch it comes nearest at 5.51 eV, where ε is 0.36 + 7.1i along a, 0.09 + 7.3i along b and −0.34 + 7.2i along c."]}, "run_times": {"this_property": ["r²SCAN single point with independent-particle optics (12 atoms, 432 k-points, 146 bands, k·p interpolation between the k-points): 3.3 min on 4 vCPUs (AMD EPYC)."]}}